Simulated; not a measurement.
{"formula": "Cs2Au2ZrTe4", "space_group": "C222", "property": "band gap under pressure", "method": {"name": "r²SCAN+rVV10, from cells of slightly less and more volume with the shape and atoms relaxed, at 0 K", "program": "dft", "known_error": "In our tests of r²SCAN on nine mostly stiff crystals without moments, the gap's dE/d ln V was on average 1.0 eV from the measured one and its dE/dP 7 meV per GPa, though a soft crystal's error per GPa can be many times that."}, "notes": ["The slopes leave out spin–orbit coupling, which can change them.", "The remaining notes are on the crystal's structure and ground state.", "The gap in r²SCAN+rVV10 is typically 20 to 30% too narrow, by our tests."], "caution": "Some of these results are doubtful; see the notes after them.", "structure": {"cell": {"a": 6.422, "b": 15.249, "c": 6.422}, "sites": [["Cs", "4k", 0.25, 0.25, 0.2559], ["Au", "2a", 0, 0, 0], ["Au", "2c", 0.5, 0, 0.5], ["Zr", "2b", 0, 0.5, 0], ["Te", "8l", 0.2488, 0.3949, 0.752]], "relaxed_in": "r²SCAN+rVV10", "starting_structure": "a guess, made by putting other elements into another crystal's structure, and relaxing or resizing it with learned potentials"}, "values": {"gap_slope_with_pressure_meV_per_GPa": -71.5, "gap_slope_with_log_volume_eV": 1.9, "least_direct_gap_slope_with_log_volume_eV": 0.81, "hydrostatic_bulk_modulus_GPa": 26.6}, "ground_state": {"method": "r²SCAN+rVV10", "program": "dft", "energy_above_hull_meV_per_atom": 0, "band_gap_eV": 1.47, "band_gap_with_spin_orbit_eV": 1.48, "magnetic_order": "none"}, "notes_on_the_results": {"notes": ["With 2% less and more volume (steps of 0.02 in ln V), and the shape and atoms relaxed, the pressure changes by +0.56 and −0.50 GPa, which is a bulk modulus of 26.6 GPa. Each 1% of volume changes a by 0.25%, b by 0.51% and c by 0.24%.", "The r²SCAN+rVV10 gap changes by −39 meV when squeezed and by +37 meV when stretched, so dE/d ln V is 1.90 eV and dE/dP is −71.5 meV per GPa.", "The least direct gap changes by −20 meV when squeezed and by +13 meV when stretched, so its dE/d ln V is 0.81 eV and its dE/dP is −30.4 meV per GPa.", "A slope of under 1 eV in the volume is within the method's error, so even its sign is unsure."]}, "run_times": {"this_property": ["r²SCAN+rVV10 relaxation in a fixed cell, 6 runs (9 atoms, 120 k-points): from 6 s (1 step) to 11 s (3 steps) on 16 vCPUs (AMD EPYC), summing to 52 s.", "r²SCAN+rVV10 single point with band energies, 2 runs (9 atoms, 36 k-points): 10 s (bands at 30 k-points) and 11 s (bands at 37 k-points) on 4 vCPUs (AMD EPYC).", "r²SCAN+rVV10 single point with band energies (9 atoms, 36 k-points, bands at 52 k-points): 6 s on 16 vCPUs (AMD EPYC).", "Together these used 17 vCPU-minutes."]}}